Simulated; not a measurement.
{"formula": "CsTbCdSe3", "space_group": "Cmcm", "property": "relaxed structure and formation energy", "method": {"name": "r²SCAN+rVV10", "program": "our DFT code", "known_error": "On compounds with a large volume per atom in our tests, it missed measured formation enthalpies by 0.06 eV per atom and volumes by 1.7% on average. Its competing phases and elements may have used any of our builds. Put on one zero, their energies agreed within 0.13 meV per atom in nine of ten, but about one magnetic run in fifty ended in another state."}, "notes": ["A learned potential took the relaxation's first steps, and DFT finished it. No distortion of lower symmetry was looked for, except any that an order of spins or orbitals brings, so the crystal may be unstable against one.", "The hull is built from a list of measured and predicted phases of these elements, in the same method. Most of those were relaxed by a learned potential and then loosely by DFT, which in a few left the potential's cell as it was.", "A label such as Se1 counts that element's sites, in the structure's order.", "The formation energy is relative to bcc Cs, hcp Tb (taken without spin, though weak 5d moments would lower that metal by about 20 meV per atom in r²SCAN with 4f frozen), hcp Cd and trigonal Se.", "Our list of phases has no other structure of this formula, so none was compared.", "Tb is calculated as trivalent, with its 4f electrons held in the core, so their moment and levels are left out. Its PAW file is pslibrary's, regenerated with an added f projector that was set by agreement with VASP.", "Holding 4f in the core leaves false steps in formation energy from one lanthanide to the next. The energy above the hull mostly cancels these steps. A frozen 4f shell overstates the lanthanides' contraction. In our r²SCAN tests against measured cells, insulators' volumes were typically 2% too large with Pr or Nd and 1 to 2% too small with Dy to Tm, against 0.5% too large with Y, La or Lu.", "The gap in r²SCAN+rVV10 is usually too narrow, but the 4f levels that are left out, above all Pr's and Tb's, can really lie inside a wide gap, and make the real one narrower still."], "structure": {"cell": {"a": 4.254, "b": 15.818, "c": 11.094}, "sites": [["Cs", "4c", 0, 0.257, 0.25], ["Tb", "4a", 0, 0, 0], ["Cd", "4c", 0, 0.5427, 0.25], ["Se", "4c", 0, 0.9405, 0.25], ["Se", "8f", 0, 0.3787, 0.5449]], "relaxed_in": "r²SCAN+rVV10", "before_relaxation": {"source": "a measured one from the Crystallography Open Database", "space_group": "Cmcm", "cell": {"a": 4.261, "b": 15.832, "c": 11.11}, "sites": [["Cs", "4c", 0, 0.2574, 0.25], ["Tb", "4a", 0, 0, 0], ["Cd", "4c", 0, 0.5416, 0.25], ["Se", "4c", 0, 0.9402, 0.25], ["Se", "8f", 0, 0.3793, 0.546]]}}, "values": {"formation_energy_eV_per_atom": -1.615, "energy_above_hull_meV_per_atom": 0, "band_gap_eV": 2.61, "gap_is_direct": false, "least_direct_gap_eV": 2.64, "density_g_per_cm3": 5.7, "volume_Å3_per_atom": 31.1, "magnetic_order_without_4f_moments": "none", "dimensions_of_bonding": 3, "is_polar": false, "nearest_neighbours_Å": {"Cd–Se": 2.59, "Tb–Se": 2.91, "Cs–Se": 3.6}, "neighbours": {"Cs": "8 Se (2 at 3.60, 4 at 3.78 and 2 at 3.80 Å)", "Tb": "6 Se (4 at 2.91 and 2 at 2.93 Å) [TbSe₆ octahedron, angles 86 to 94°]", "Cd": "4 Se (2 at 2.59 and 2 at 2.67 Å) [CdSe₄ tetrahedron, angles 105 to 123°]", "Se1": "2 Cd at 2.67 Å, 2 Tb at 2.93 Å and 2 Cs at 3.60 Å", "Se2": "1 Cd at 2.59 Å, 2 Tb at 2.91 Å and 3 Cs (2 at 3.78 and 1 at 3.80 Å)"}, "shortest_distances_of_other_pairs_Å": {"Tb–Cd": 3.56}, "lowest_mixture_of_other_formulas": [{"formula": "CsTbSe2", "space_group": "P6_3/mmc", "share_of_atoms": 0.667, "formation_energy_eV_per_atom": -2.048, "structure_is_by_analogy": true}, {"formula": "CdSe", "space_group": "P6_3mc", "share_of_atoms": 0.333, "formation_energy_eV_per_atom": -0.726, "structure_is_from": "the Materials Project"}], "energy_above_that_mixture_meV_per_atom": -7}, "measured": ["Measured at 153 K: a = 4.261 Å, b = 15.832 Å and c = 11.110 Å (Mitchell et al., Inorganic Chemistry, 2003; COD 4313793). The relaxed volume is 0.4% smaller. In the measured cell, the relaxed fractional coordinates put every atom within 0.02 Å of its measured place.", "Measured: band gap 2.6 eV (single crystal, (001) face).", "Measured: band gap 2.67 eV (single crystal, (010) face).", "Measured: density 5.682 g/cm³ (orthorhombic, 153 K, X-ray density).", "Measured: volume 31.23 Å³/atom (153 K, diffraction)."], "notes_on_the_results": {"notes": ["Through its 6 Se, Tb shares edges with 2 Tb and 4 Cd, and corners with 2 Tb (Tb–Se–Tb 142°). Through its 4 Se, Cd shares edges with 4 Tb, and corners with 2 Cd (Cd–Se–Cd 105°). That count leaves out Cs.", "The relaxed crystal is itself among the listed phases, one from the Materials Project, and the Materials Project or the COD lists a sample in its space group.", "No moments survive from a start with parallel spins.", "The band gap is indirect, from Γ to the zone-boundary point k = (0, 1, 0). The least direct gap lies at Γ. Here k is in the reciprocal axes of the conventional cell."]}, "run_times": {"relaxation_and_ground_state": ["Our DFT code, r²SCAN+rVV10 single point, 2 runs (12 atoms): 13 s (120 k-points) and 18 s (24 k-points, spin-polarised) on 4 vCPUs (AMD EPYC).", "Our DFT code, r²SCAN+rVV10 relaxation (12 atoms, 24 k-points, 6 steps): 20 s on 4 vCPUs (AMD EPYC).", "Our DFT code, r²SCAN+rVV10 single point with band energies (12 atoms, 24 k-points, bands at 49 k-points): 8 s on 16 vCPUs (Intel Xeon).", "Our DFT code, r²SCAN+rVV10 single point with band energies (12 atoms, 24 k-points, bands at 8 k-points): 24 s on 4 vCPUs (AMD EPYC).", "Together these used 7.1 vCPU-minutes."]}}